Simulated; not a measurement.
{"formula": "CaFe4Ge6", "space_group": "I-42m", "property": "orbital make-up of the electronic states", "method": {"name": "r²SCAN, with Löwdin's projections of the states", "program": "our DFT code", "known_error": "In our tests on 61 crystals, our DFT code and VASP agreed within 0.05 eV on a centre and 1 point on a share nine times in ten, but another choice of orbitals often changes a share by 10 to 60% of itself, and typically moves a centre by 0.1 eV, or by 0.3 for an early metal's d and 0.7 for a metal's p."}, "notes": ["Our DFT code projects the states on free atoms' orbitals, made orthogonal by Löwdin's method, and our own script averages over energy, so counts and shares are approximate.", "A shell's centre is the mean energy of the middle 80% of its filled states, over all its element's atoms, and its marks are the means around their 10% and 90% points. Its count includes its share of the bonds, so a formally empty shell has one too.", "Energies are from the Fermi level, and states are counted down to −12 eV, or −17 for Ge 4s and Ge 4p. A shell may have gaps between its marks, so its centre is a mean and needn't be a level. Weight in a distant band can pull a mark far out, and the centre too.", "Densities of states are of both spins, and are converged to about 5%, except beside narrow peaks and in dips. Those at the Fermi level are averaged over about 0.1 eV, so beside a steep edge they take in its tail.", "The rest of the states lies in shells that aren't named, such as most elements' outer s, or in no orbital, as between the atoms. Most metals' empty p shells aren't projected on, so their neighbours' counts and shares take in part of that weight.", "The empty d shell of Ca is projected on for the shares, and not for the counts.", "The d shell of Ca is wide enough to take in part of the neighbours' states, so its weight at the Fermi level can be too high.", "The remaining notes are on the crystal's structure and ground state.", "r²SCAN puts the magnetic metals Cr, Fe and Co too low in energy beside many of their compounds, so one that has been made can seem unstable, most of all where that element is among its competing phases.", "r²SCAN can give a metal moments that are too large, or that the real one lacks, and can choose the wrong order."], "caution": "The crystal's structure or ground state is in some doubt; see the notes after the results.", "structure": {"cell": {"a": 6.289, "c": 8.77}, "sites": [["Ca", "2a", 0, 0, 0], ["Fe", "8i", 0.1581, 0.1581, 0.4156], ["Ge", "4c", 0, 0.5, 0], ["Ge", "8i", 0.1866, 0.1866, 0.703]], "relaxed_in": "r²SCAN", "starting_structure": "a calculated one from the Open Quantum Materials Database"}, "values": {"filled_shells": {"Fe 3d": {"electrons_per_atom": 7.0, "centre_eV": -2.3, "lower_mark_eV": -4.5, "upper_mark_eV": -0.7}, "Ge 4s": {"electrons_per_atom": 1.5, "centre_eV": -8.75, "lower_mark_eV": -11.2, "upper_mark_eV": -3.7}, "Ge 4p": {"electrons_per_atom": 2.8, "centre_eV": -3.53, "lower_mark_eV": -7.8, "upper_mark_eV": -1.1}}, "states_at_the_fermi_level_per_eV_per_atom": 0.4, "mean_states_per_eV_per_atom_in_ranges_from_the_fermi_level": {"−1.5 to 0 eV": 0.7, "−0.3 to 0 eV": 0.34, "0 to 0.3 eV": 0.33, "0 to 1.5 eV": 0.55}, "shares_at_the_fermi_level_percent": {"Fe 3d": 72, "Ge 4p": 19, "Ca 3d": 3, "Ge 4s": 2, "the rest": 3}, "states_at_the_fermi_level_per_eV_per_atom_of_its_element": {"Ca 3d": 0.11, "Fe 3d": 0.79, "Ge 4s": 0.017, "Ge 4p": 0.14}}, "ground_state": {"method": "r²SCAN", "program": "our DFT code", "energy_above_hull_meV_per_atom": 132, "magnetic_order": "antiferromagnetic"}, "notes_on_the_results": {"notes": ["Within 1.5 eV of the Fermi level the density of states, per eV and atom and averaged over about 0.1 eV, is highest (1.07) at −1.30 eV. Within 1.5 eV of the Fermi level it is lowest (0.18) at +0.25 eV.", "The remaining notes are on the crystal's structure and ground state.", "In its magnetic order, a distortion shifts atoms by up to 0.05 Å, which is averaged out in the structure that is given."]}, "run_times": {"this_property": ["Our DFT code, r²SCAN single point with density of states, 2 runs (22 atoms, 144 k-points, 968-point k-mesh for the density of states, spin-polarised): 7.5 to 7.7 min each on 16 vCPUs (AMD EPYC).", "Of these, the runs added for the analysis of the shells (methods run: r²SCAN) used 2.0 vCPU-hours.", "Of these, the runs added for the analysis of the Fermi level (methods run: r²SCAN) used 2.0 vCPU-hours.", "A calculation may also rest on runs that weren't added for it."]}}